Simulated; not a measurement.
{"formula": "Ce2I3Cl3", "space_group": "P-6", "property": "effective masses", "method": {"name": "r²SCAN+U without spin–orbit coupling or phonons, as the bare bands' conductivity masses, averaged over each edge's carriers at 300 K", "program": "The DFT code and BoltzTraP2 26.3.1"}, "notes": ["A carrier's mass is the harmonic mean over directions.", "The distance to the next band is the least at one k-point, among the states within 0.1 eV of the edge.", "A density-of-states mass is that of one band with both spins which would hold as many carriers.", "Spin–orbit coupling on its heavy atoms can change the masses markedly.", "The moments are held in their order, which a real crystal may have lost at 300 K. Another order, even of nearly the same energy, can halve or double a heavy mass.", "Values are capped at 50 mₑ. A heavier mass is only rough, and the interpolation's noise can make it far too light.", "These masses can depend strongly on the U, and with the same U two codes differed by a quarter in one of our tests. Real carriers in such a crystal may hop as small polarons, which are left out.", "The remaining notes are on the crystal's structure and ground state.", "In our tests on UO₂, CeO₂ and CeF₃, the gap in r²SCAN+U was about 1 to 3 eV too narrow (against the measured gaps in Chen and Kaltsoyannis, J. Phys. Chem. C 126, 11426, 2022; Lukens et al., Chemical Science, 2023; and Itoh et al., Journal of Luminescence, 2009).", "With spin–orbit coupling a gap in r²SCAN+U is usually too narrow, so it needn't be nearer the real one than the gap without.", "r²SCAN+U can choose the wrong magnetic order, or give one to a crystal that really has none."], "caution": "Some of these results are doubtful; see the notes after them.", "structure": {"cell": {"a": 8.19, "c": 4.427}, "sites": [["Ce", "1a", 0, 0, 0], ["Ce", "1d", "1/3", "2/3", 0.5], ["I", "3j", 0.0093, 0.4191, 0], ["Cl", "3k", 0.0095, 0.7681, 0.5]], "relaxed_in": "r²SCAN+U (U = 1 eV on Ce)", "starting_structure": "a calculated one from the Open Quantum Materials Database"}, "values": {"electron_mass_mₑ": "over 50", "electron_masses_by_direction_mₑ": {"in the ab plane": "over 50", "along c": 40}, "electron_density_of_states_mass_mₑ": 27, "effective_density_of_conduction_states_at_300_K_per_cm3": 3.5e+21, "conduction_bottom_at": "A", "distance_to_the_next_conduction_band_of_its_spin_eV": 0.0, "distance_to_the_conduction_bottom_of_the_other_spin_eV": 0.82, "hole_mass_mₑ": 8.1, "hole_masses_by_direction_mₑ": {"in the ab plane": "over 50", "along c": 2.7}, "hole_density_of_states_mass_mₑ": 6.5, "effective_density_of_valence_states_at_300_K_per_cm3": 4.2e+20, "valence_top_at": "Γ", "distance_to_the_next_valence_band_of_its_spin_eV": 0.01, "distance_to_the_valence_top_of_the_other_spin_eV": 0.37}, "ground_state": {"method": "r²SCAN+U", "program": "dft", "energy_above_hull_meV_per_atom": 29, "magnetic_order": "ferromagnetic", "kind_of_order_is_decided_in_this_method": false}, "notes_on_the_results": {"notes": ["Electrons, whose edge lies at A: 600 mₑ in the ab plane and 39.9 along c, with a harmonic mean of 110. Their density-of-states mass, that of one band with both spins which would hold as many carriers as all their valleys do, is 26.7 mₑ. At the edge's own wavevector, the next band of its spin lies 0.03 eV higher. Among the states within 0.1 eV of the edge, that vertical distance falls to zero. The other spin's edge lies about 0.82 eV higher.", "Holes, whose edge lies at Γ: 380 mₑ in the ab plane and 2.74 along c, with a harmonic mean of 8.10. Their density-of-states mass, that of one band with both spins which would hold as many carriers as all their valleys do, is 6.50 mₑ. At the edge's own wavevector, the next band of its spin lies 0.10 eV lower. Among the states within 0.1 eV of the edge, that vertical distance falls to about 0.01 eV. The other spin's edge lies about 0.37 eV lower.", "HSE06 puts the conduction bottom at Γ, so the electrons' masses may differ from these.", "The gap of these bands, 1.84 eV, is well under HSE06's, 3.67, so their edges may be other states than the real ones, or have other shapes.", "The conduction band may be cerium's 4f, which r²SCAN misplaces.", "A check of the slopes at some points suggests that the interpolation makes the electrons about 10% too heavy.", "The remaining notes are on the crystal's structure and ground state.", "The magnetic order is undecided, since the lowest states are too close to rank with confidence.", "The gap depends on the order: in r²SCAN+U and on the same k-points, another state, with opposed spins and no net moment, has a gap that is 0.12 eV wider."], "on_the_method": {"known_error": "We have no test on magnets or on bands as narrow as its electrons' and holes', whose masses depend strongly on the functional and the U, and whose real carriers often hop as small polarons."}}, "run_times": {"this_property": ["r²SCAN+U single point with band energies, 4 runs (8 atoms, 162 k-points, spin-polarised): from 87 s (bands at 46 k-points) to 3.1 min (bands at 320 k-points) on 16 vCPUs (Intel Xeon), summing to 8.4 min.", "r²SCAN+U single point with band energies (8 atoms, 162 k-points, bands at 4 k-points, spin-polarised): 4.2 min on 4 vCPUs (Intel Xeon).", "BoltzTraP2, band interpolation and Boltzmann transport (8 atoms, 13 bands, 97 irreducible k-points): 9 s on 4 vCPUs (AMD EPYC).", "Together these used 2.5 vCPU-hours."]}}